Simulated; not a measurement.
{"formula": "Ca4Al6O12Te", "space_group": "I-43m", "property": "Pockels effect", "method": {"name": "r²SCAN perturbation theory for χ⁽²⁾, the Raman tensors, the Born charges and the vibrations at Γ, in a clamped cell at 0 K and at low optical frequency", "program": "The DFT code for the response and the vibrations for the crystal's structure, with our own scripts for combining those by Veithen, Gonze and Ghosez's formula", "known_error": "In our tests on ten bulk crystals with gaps over 1.5 eV in r²SCAN, a main entry was typically 16% from the measured one and 0.6 to 1.3 times it, but three or four times off against films of AlN and GaN, and other entries were rougher."}, "notes": ["r is in Voigt's notation, with x, y and z along a, b and c. Symmetry gives the entries that aren't listed, and all change sign in the inverted crystal.", "Each largest value is over all polarisations of the light and directions of the field. The field's sense, which isn't given, is the one that makes r positive, and its parts' signs follow that.", "A field E changes the refractive index n by −n³rE/2.", "A direction in square brackets is a lattice vector's.", "The values leave out spin–orbit coupling.", "The remaining notes are on the crystal's structure and ground state.", "The gap in r²SCAN is typically 20 to 30% too narrow, by our tests.", "With spin–orbit coupling a gap in r²SCAN is usually too narrow, so it needn't be nearer the real one than the gap without."], "caution": "Some of these results are doubtful; see the notes after them.", "structure": {"cell": {"a": 9.161}, "sites": [["Ca", "8c", 0.1968, 0.1968, 0.1968], ["Al", "12d", 0.25, 0.5, 0], ["O", "24g", 0.1504, 0.1504, 0.4371], ["Te", "2a", 0, 0, 0]], "relaxed_in": "r²SCAN", "starting_structure": "a calculated one from the Materials Project"}, "values": {"largest_r_pm_per_V": 0.2, "largest_n3r_pm_per_V": 1.01, "largest_n3r_over_the_permittivity_along_the_field_pm_per_V": 0.12, "of_the_largest_r": {"light_polarised": "along [111]", "field": "along [111]", "electrons_part_pm_per_V": 0.42, "ions_part_pm_per_V": -0.22, "clamped_permittivity_along_the_field": 8.51, "vibrations_that_give_most": [{"frequency_cm-1": 101, "part_pm_per_V": -0.52, "kinetic_energy": "54% on O, 27% on Te and 13% on Al"}, {"frequency_cm-1": 234, "part_pm_per_V": 0.39, "kinetic_energy": "57% on O and 34% on Ca"}, {"frequency_cm-1": 180, "part_pm_per_V": -0.26, "kinetic_energy": "84% on Ca"}]}, "r_pm_per_V": {"r41": 0.18}, "electrons_parts_pm_per_V": {"r41": 0.37}, "ions_parts_pm_per_V": {"r41": -0.19}, "refractive_index": 1.701}, "ground_state": {"method": "r²SCAN", "program": "dft", "energy_above_hull_meV_per_atom": 0, "magnetic_order": "none"}, "notes_on_the_results": {"notes": ["The electrons' response keeps r²SCAN's own gap, which is about 3.7 eV on its k-mesh, though a mesh can miss the band edges. The cell is clamped, as above its acoustic resonances, so the part that a piezoelectric strain adds is left out.", "An error of 0.06 eV/Å² in the force constants could change the largest r by up to about 0.06 pm/V.", "The product n³r is largest for about the same light and field as r.", "The ratio of n³r to the clamped permittivity along the field is largest for about the same light and field as r.", "The largest r is a small remainder of larger parts that nearly cancel, so in proportion it's less sure than usual, and may depend much on the structure.", "The structure was relaxed with older ones."]}, "run_times": {"this_property": ["r²SCAN DFPT Γ-point phonons, permittivity and Born charges with their ground state (23 atoms, 3×3×3 k-mesh, further k-points of its own for the field's response): 1.7 min on 16 vCPUs (Intel Xeon).", "r²SCAN DFPT Raman tensors and χ⁽²⁾ with their ground state (23 atoms, 2×2×2 k-mesh, further k-points of its own for the field's response): 2.3 min on 16 vCPUs (Intel Xeon).", "Together these used 63 vCPU-minutes."]}}